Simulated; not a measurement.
{"formula": "VFe14Co", "space_group": "Cmmm", "property": "magnetocrystalline anisotropy and orbital moments", "method": {"name": "r²SCAN with spin–orbit coupling, in the projected form, by second variation, summed by tetrahedra, without the spins' canting", "program": "dft", "known_error": "On 20 ferromagnetic metals in our tests, given their measured structures and orders, it had the measured easy direction for 16 and the anisotropy constant within a factor of two for 10, but another order can reverse its sign. r²SCAN has no unique form for spins that can tilt. On 60 random magnets with small cells, in the DFT code but with smearing, older PAW data and coarser k-meshes, the spin–orbit part in its multicollinear form, which we trust less, differed from the projected form's by a median of 21%, and had the other sign for 6."}, "notes": ["In the calculated order, spins are parallel out to 2.46 Å, and opposed in all of the Fe3–V pairs at 2.48 Å and in none of the Fe3–Fe5 pairs at 2.48 Å. An element's sites are numbered as they come in the structure. The real crystal's pattern can be another.", "The anisotropy is for 0 K, and includes the dipolar energy. We haven't tested the orbital moments against measurements.", "The remaining notes are on the crystal's structure and ground state.", "r²SCAN puts the magnetic metals Cr, Fe and Co too low in energy beside many of their compounds, so one that has been made can seem unstable, most of all where that element is among its competing phases.", "r²SCAN can give a metal moments that are too large, or that the real one lacks, and can choose the wrong order."], "caution": "Some of these results are doubtful; see the notes after them.", "structure": {"cell": {"a": 5.719, "b": 8.1, "c": 8.073}, "sites": [["V", "2a", 0, 0, 0], ["Fe", "2c", 0.5, 0, 0.5], ["Fe", "2d", 0, 0, 0.5], ["Fe", "4e", 0.25, 0.25, 0], ["Fe", "4f", 0.25, 0.25, 0.5], ["Fe", "8n", 0, 0.2497, 0.2515], ["Fe", "8o", 0.2534, 0, 0.2498], ["Co", "2b", 0.5, 0, 0]], "relaxed_in": "r²SCAN", "starting_structure": "a calculated one from the Alexandria database"}, "values": {"anisotropy_constant_MJ_per_m3": 0.04, "anisotropy_energy_meV_per_magnetic_atom": 0.0029, "easy_axis": "b", "hard_axis": "c", "direction_is_clear_of_the_k_point_error": false, "spin_magnetisation_T": 2.2, "orbital_moments_μB": {"spins along b": {"V": -0.025, "Fe1": 0.05, "Fe2": 0.051, "Fe3": 0.048, "Fe4": 0.048, "Fe5": 0.048, "Fe6": 0.046, "Co": 0.067}, "spins along a": {"V": -0.026, "Fe1": 0.049, "Fe2": 0.05, "Fe3": 0.048, "Fe4": 0.047, "Fe5": 0.049, "Fe6": 0.048, "Co": 0.071}}}, "ground_state": {"method": "r²SCAN", "program": "dft", "energy_above_hull_meV_per_atom": 10, "magnetic_order": "ferrimagnetic"}, "notes_on_the_results": {"notes": ["Spin–orbit coupling is added to the collinear state by second variation. In r²SCAN the spin moments within atomic spheres are V −1.89, Fe1 2.77, Fe2 2.78, Fe3 2.69, Fe4 2.72, Fe5 2.69, Fe6 2.71, Co 1.87 μB. The magnetic atoms are taken to be those of V, Fe1, Fe2, Fe3, Fe4, Fe5, Fe6 and Co.", "The easiest direction comes out as b. Spins along a cost 0.0029 meV per magnetic atom more, and along c, the hardest, 0.0203. The barrier between the first two is K = 0.040 MJ/m³, to within about 0.023 from the k-points and how they are summed. K is too near its error, so which direction is easier isn't settled.", "In meV per magnetic atom, the energy along a less that along b is made of +0.0024 from spin–orbit coupling in second variation with smearing, +0.0023 from removing the smearing and −0.0018 from the dipolar fields between the atoms (without a sample's shape). Half the change in each element's spin–orbit energy is V −0.0007, Fe +0.0047, Co −0.0015. That splits what two elements cause together equally between them, and would add up to the first part if second order were exact. The shares leave out what removing the smearing adds, so they are at best a rough guide to which element causes the anisotropy.", "Orbital moments are means over a site's atoms, projected on orthogonalised (Löwdin) atomic orbitals, in second variation, and positive where parallel to the atom's spin.", "The anisotropy field 2|K|/M would be 0.046 T and the hardness 0.10, but no field, magnetic hardness or energy product is given as a value, since K's sign isn't settled.", "The dipolar part is summed over the spin density of the run without spin–orbit coupling. It leaves out each atom's field on itself, taking an atom to be all the points that lie nearest to it. With touching spheres as the atoms, it would be −0.0017 meV per magnetic atom, in place of −0.0018.", "In its projected form, r²SCAN sees the spin density only along the direction that is being tested, so a tilt of the spins away from that direction has no exchange field. Symmetry lets the spins cant when they lie along some of these directions. The projected form leaves out the energy of that canting, which can exceed the whole anisotropy, and reverse its sign.", "The finest k-mesh has 2,048 points. The directions' energies are summed on it by tetrahedra, which have no smearing but converge more slowly with the k-mesh. The density, the spin and orbital moments and the elements' shares have a Gaussian smearing of 0.1 eV. The PAW data and the cutoff, of 561 eV, are the defaults of the DFT code."]}, "run_times": {"this_property": ["r²SCAN single point (16 atoms, 256 k-points, spin-polarised): 28 s on 8 vCPUs (Intel Xeon).", "NumPy and SciPy, dipolar sum over the spin density: 5 s on 8 vCPUs (Intel Xeon).", "r²SCAN single point with force-theorem magnetic anisotropy, continued from the converged state (16 atoms, 256 k-points, 2,048-point k-mesh for the non-self-consistent bands, spin-polarised): 5.1 min on 8 vCPUs (Intel Xeon).", "Together these used 45 vCPU-minutes."]}}